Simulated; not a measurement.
{"formula": "WCr3B2", "space_group": "Fmm2", "property": "magnetic ordering temperature, exchange couplings and magnons", "method": {"name": "r²SCAN linear response, with a classical Monte Carlo", "program": "The DFT code and UppASD 6.0.2"}, "notes": ["The spins are turned slightly, with all the electrons free to relax, and the energy is mapped on E = −Σ J e·e over pairs of unit vectors, so a positive J favours parallel spins.", "The model leaves out anisotropy, which can hold a collinear order against a small gain.", "The Curie–Weiss temperature is much rougher than an ordering temperature, and can have the wrong sign where couplings compete.", "A coupling's neighbours are the number of such pairs that an atom of its first site has, on average.", "An element's sites are numbered as they come in the structure.", "The values leave out spin–orbit coupling.", "The remaining notes are on the crystal's structure and ground state.", "r²SCAN puts the magnetic metals Cr, Fe and Co too low in energy beside many of their compounds, so one that has been made can seem unstable, most of all where that element is among its competing phases.", "r²SCAN can give a metal moments that are too large, or that the real one lacks, and can choose the wrong order."], "caution": "Some of these results are doubtful; see the notes after them.", "values": {"neel_temperature_K": null, "mean_field_temperature_K": null, "curie_weiss_temperature_K": -99, "model_keeps_the_order": false, "magnon_bandwidth_meV": null, "mean_spins_with_what_they_induce_μB": {"Cr2": 1.79}, "chief_couplings": [{"pair": "Cr2–Cr2", "distance_Å": 2.5, "neighbours": 2, "spins": "opposed", "J_meV": -31.1}, {"pair": "Cr2–Cr2", "distance_Å": 2.54, "neighbours": 1, "spins": "opposed", "J_meV": -36.7}, {"pair": "Cr2–Cr2", "distance_Å": 3.91, "neighbours": 2, "spins": "opposed", "J_meV": 6.9}, {"pair": "Cr2–Cr2", "distance_Å": 4.33, "neighbours": 4, "spins": "parallel", "J_meV": -4.7}, {"pair": "Cr2–Cr2", "distance_Å": 4.33, "neighbours": 4, "spins": "parallel", "J_meV": 4.3}, {"pair": "Cr2–Cr2", "distance_Å": 4.93, "neighbours": 1, "spins": "opposed", "J_meV": -4.0}, {"pair": "Cr2–Cr2", "distance_Å": 5.02, "neighbours": 4, "spins": "opposed", "J_meV": 4.3}, {"pair": "Cr2–Cr2", "distance_Å": 5.27, "neighbours": 4, "spins": "parallel", "J_meV": -1.8}]}, "structure": {"cell": {"a": 4.396, "b": 7.476, "c": 7.443}, "sites": [["W", "4a", 0, 0, 0], ["Cr", "4a", 0, 0, 0.3335], ["Cr", "8c", 0, 0.1702, 0.6614], ["B", "8b", 0.25, 0.25, 0.4088]], "relaxed_in": "r²SCAN", "starting_structure": "a calculated one from the Open Quantum Materials Database"}, "ground_state": {"method": "r²SCAN", "program": "dft", "energy_above_hull_meV_per_atom": 106, "magnetic_order": "antiferromagnetic"}, "notes_on_the_results": {"notes": ["The state that began with all its spins parallel has moments of quite other sizes, and lies 9.3 meV per spin above this order in r²SCAN, which is far less than in the model. So its spins don't follow the model, and none of these values can be relied on.", "In this calculation it is a metal.", "All of one atom's couplings add up to: Cr2 +60.5 meV. In such a sum each counts as positive where it favours this order. The model fades them out between 12 and 24 Å, and each sum is of the faded ones, though the chief couplings are given whole. In the model, parallel spins lie 43 meV per spin above this order, with the structure held.", "Cooled in UppASD, the model ends in a spiral or canted state, 18 meV per spin below this order. That gain is 36.7% of the cooled state's energy. In that state the Cr2–Cr2 pairs at 4.33 Å that are parallel in this order have a mean cosine of +0.25, and the Cr2–Cr2 pairs at 5.02 Å that are opposed in this order have a mean cosine of +0.50.", "In a classical Monte Carlo (UppASD) the cooled state orders at 197 K, against 370 K in mean field. Since that state isn't the collinear order that was calculated, neither of its temperatures is given as a value. Couplings from small turns may not hold so far from the calculated order, so they suggest only that turning some spins would lower it.", "The response is on a k-mesh of 1,372 points, with a smearing of 0.1 eV.", "A metal's distant couplings converge slowly. In our test on 142 metals of up to 16 atoms, by the force theorem, a k-mesh 1.5 times as fine, with the couplings faded out by 36 Å, changed the mean-field temperature by a median 1%. It changed those stiffnesses and magnon speeds that we would give as values by a median 3%, and one in ten by over 14%, and it reversed the order's stability against small turns in 9 of the metals."]}, "run_times": {"this_property": ["r²SCAN single point (6 atoms, 240 k-points, spin-polarised, light settings): 11 s on 4 vCPUs (AMD EPYC).", "r²SCAN single point with exchange couplings (6 atoms, 1,372 k-points, spin-polarised): 34 min on 8 vCPUs (Intel Xeon).", "UppASD, classical Heisenberg Monte Carlo temperature scan with the model's ground state (2 spins and 1,910 couplings per cell, supercells of some thousands of spins): 11 min on 4 vCPUs (AMD EPYC).", "Together these used 5.3 vCPU-hours."]}}